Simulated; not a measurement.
{"material": "amorphous Hf₆₇Lu₁₈Ta₉La₆ oxide", "nominal_atomic_percent": {"Hf": 22.91, "La": 2.05, "Lu": 6.15, "O": 65.81, "Ta": 3.08}, "how_its_cells_were_made": "The learned potential PET-MAD-S 1.6 cooled 6 melts of about 100 atoms (starting temperature 4100 to 4500 K) at 91 to 290 K/ps, with its pressure corrected to DFT's, to 45% of their starting temperature, and then to 300 K in a few ps. VASP, in r²SCAN+rVV10 without spin, then relaxed each glass's atoms and volume at 0 K. Springs kept the hot anions from pairing. So fast a quench leaves more disorder than a real glass has, and the composition may really crystallise or unmix.", "cell": "Number 2 of 6. One cell's values scatter about the glass's.", "atoms_in_the_cell": {"Hf": 23, "La": 2, "Lu": 5, "O": 64, "Ta": 3}, "structure": {"method": "A learned potential's quench, last relaxed in r²SCAN+rVV10 by our DFT code.", "cubic_cell_side_angstrom": 10.692, "positions_angstrom": {"Hf": [[0.74, 7.45, 7.95], [0.75, 9.78, 4.96], [8.44, 10.5, 2.79], [3.25, 3.47, 3.47], [5.52, 8.89, 2.56], [1.15, 0.95, 1.63], [1.97, 1.41, 9.1], [3.23, 9.58, 10.57], [2.28, 8.43, 2.57], [9.73, 10.27, 7.93], [9.96, 5.14, 6.28], [6.41, 5.08, 5.25], [8.77, 2.16, 5.61], [0.14, 8.09, 0.34], [5.77, 1.44, 4.25], [5.32, 5.63, 2.03], [1.26, 2.09, 6.11], [7.4, 7.13, 7.88], [0.37, 4.47, 2.94], [7.94, 3.71, 2.69], [6.93, 9.23, 5.47], [9.1, 1.7, 10.46], [3.53, 9.78, 7.39]], "La": [[2.83, 6.15, 5.44], [5.21, 2.24, 0.63]], "Lu": [[6.57, 10.68, 8.47], [9.15, 7.24, 3.2], [2.47, 5.57, 0.21], [9.66, 4.97, 10.66], [7.36, 3.31, 8.34]], "O": [[10.2, 5.9, 4.51], [2.94, 1.05, 0.26], [5.45, 9.78, 6.71], [2.31, 0.15, 6.08], [9.29, 5.31, 2.13], [0.48, 1.65, 10.45], [4.7, 4.91, 4.04], [2.61, 7.99, 7.31], [3.79, 4.24, 1.57], [10.45, 0.95, 5.23], [2.53, 7.71, 0.49], [0.51, 7.4, 2.23], [2.14, 5.37, 3.24], [7.03, 5.41, 8.88], [8.5, 1.26, 7.45], [0.63, 6.47, 9.82], [0.06, 8.97, 6.69], [1.26, 9.71, 0.85], [6.92, 3.14, 4.56], [9.39, 6.6, 7.57], [0.45, 1.03, 7.86], [5.11, 3.5, 8.97], [7.17, 1.57, 2.6], [1.94, 8.14, 4.53], [6.42, 4.11, 1.37], [6.85, 9.99, 1.34], [4.23, 7.37, 2.92], [6.14, 1.94, 6.92], [4.72, 9.66, 9.34], [3.05, 5.35, 8.86], [6.49, 7.41, 1.34], [4.95, 4.65, 6.73], [10.56, 8.89, 9.19], [3.91, 9.71, 1.76], [6.95, 8.51, 9.27], [2.43, 2.84, 7.64], [8.89, 7.07, 10.61], [4.47, 1.93, 2.83], [7.09, 5.62, 3.43], [10.32, 3.19, 6.55], [8.92, 3.12, 1.08], [1.66, 10.36, 3.2], [4.05, 1.09, 8.21], [9.73, 9.32, 4.01], [5.4, 10.12, 4.16], [2.18, 10.12, 8.92], [1.06, 5.78, 6.86], [1.52, 2.63, 2.67], [7.01, 1.74, 9.86], [7.36, 8.6, 3.58], [1.83, 3.68, 5.01], [9.18, 8.93, 1.48], [5.28, 7.05, 7.88], [0.78, 4.5, 0.95], [8.0, 4.31, 6.41], [9.24, 3.36, 9.28], [6.96, 7.06, 5.85], [9.82, 0.79, 1.78], [8.61, 10.42, 9.73], [8.04, 9.27, 7.14], [7.72, 0.42, 4.83], [9.53, 3.26, 3.95], [4.77, 6.02, 0.03], [4.13, 2.4, 5.3]], "Ta": [[4.43, 2.71, 7.2], [4.89, 5.55, 8.89], [7.67, 8.5, 0.29]]}}, "density": {"method": "The volume that VASP's r²SCAN+rVV10 gave after the learned potential's quench.", "known_error": "It was 4% from the measured density (root mean square) in 45 oxide glasses and dense films.", "g_per_cm3": 9.27}, "thermal_conductivity": {"method": "Calculated by the harmonic theory of Allen and Feldman, in r²SCAN+rVV10 without spin, by our plane-wave PAW DFT code. That relaxed the cell's atoms again at its volume, to 0.003 eV/Å, and found its force constants by perturbation theory, at 500 eV and Γ. They were interpolated to 4×4×4 wavevectors, with the long-ranged forces of the Born charges. A mode's diffusivity sums its couplings to the others by the heat flux, and we gave that sum's delta function a Gaussian's standard deviation of 1.1 meV, which is four spacings of the lower half of the modes. The modes have Bose–Einstein statistics, and the structure is frozen at every temperature. Anharmonicity, the long free paths of sound waves, any electrons' heat and a film's interfaces are left out.", "known_error": "It usually reads low, and it failed its check on films. For about 55 bulk oxide glasses at room temperature, it gave a median 0.8 of the measured value, and 0.65 to 1.1 for eight in ten. About a quarter of those were measured as diffusivities, which we multiplied by our own heat capacities. For 19 oxide and nitride films the median was 0.8 too, but that range was 0.5 to 1.6, and it predicted the changes between one laboratory's films no better than assuming none. In–Zn and In–Ga–Zn oxides read 0.45 to 0.75, and no oxide of Hf or Zr could be checked. Other temperatures are nearly unchecked, and the cold values can be much lower still, as Si₃N₄'s was at 100 K.", "at_300_k_w_per_m_k": 0.79, "along_x_y_and_z_at_300_k_w_per_m_k": [0.835, 0.752, 0.782], "by_temperature_w_per_m_k": {"100 K": 0.391, "150 K": 0.538, "200 K": 0.65, "250 K": 0.732, "300 K": 0.79, "400 K": 0.862, "500 K": 0.902, "600 K": 0.925}}, "dielectric_response": {"method": "Perturbation theory in r²SCAN+rVV10 by our DFT code, on a shifted 2×2×2 mesh, with the ions' part from the harmonic modes at Γ. One soft mode can dominate that part in a cell.", "known_error": "These weren't themselves checked against measurements. In 356 oxide cells both constants were a median 2% above those of a method in VASP, whose static constant erred by about 25% against measured oxides. That one was 1.6 to 1.8 times too high for five of nine films with much La or Zr, and only 0.4 to 0.6 of the four highest measured constants, those of Nb₂O₅, SrTa₂O₆, LaLuO₃ and a bismuth borate.", "electronic_dielectric_constant": 4.37, "static_dielectric_constant": 21.2, "mean_born_charges_e": {"Hf": 4.99, "La": 4.37, "Lu": 3.82, "O": -2.49, "Ta": 5.6}}, "notes_on_the_results": {"remarks": ["1 of the 6 melts showed Bragg peaks at first, and ended amorphous only when cooled again, faster."]}, "run_times": ["r²SCAN+rVV10 relaxation, perturbation theory with a field and Allen–Feldman sums in our DFT code (97 atoms): 867 s on 16 vCPUs (AMD EPYC)."]}